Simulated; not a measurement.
{"material": "amorphous Sn₀.₆Zr₀.₄O₂ on GaP", "family": "amorphous insulators on silicon, germanium and other cubic channels", "design": {"channel": "GaP", "host": "Sn", "guest": "Zr", "share": 0.4, "nitrogen": 0}, "what": "one periodic stack of amorphous Sn₀.₆Zr₀.₄O₂ and GaP(001), with two interfaces", "formula": "Ga48Sn24Zr16O92P40", "method": "A stack is periodic, with two abrupt interfaces on GaP(001), and has no native oxide, interlayer, hydrogen or fixed charge. Both of the channel's faces end in Ga. The insulator has just enough extra anions to take the electrons of the faces' cut bonds. The insulator was melted and quenched between the faces by the learned potential PET-MAD, with every mass set to 25 u, under restraints that keep the channel whole, its back bonds free of anions, the anions apart and the film unpolarised. Then r²SCAN relaxed it for up to about eight steps at one k-point, with the channel's inner planes held, and lined up the two sides by the potentials at their atoms. The insulator's edges are medians over 6 cells of the glass alone, which PET-MAD quenched and r²SCAN relaxed. They are from PBE0 with 1/ε∞ of exact exchange, in one snapshot of PET-MAD's zero-point and 300 K vibrations. The channel's edges are HSE06's at r²SCAN's lattice, with the valence edge raised as spin–orbit coupling raises r²SCAN's. The code is our DFT code, but for the channel's lattice and spin–orbit shift and the glass's ε∞, which are VASP's.", "check_against_measurements": {"summary": "This method failed its check, against internal photoemission from one group on 12 channels and photoemission from seven groups on silicon. Between channels, a change in the insulator's conduction edge over the channel's valence edge was 0.68 eV off (root mean square), where 0.5 was allowed and predicting no change gives 0.70. A change of insulator was 0.69 eV off for electrons, against 0.64, and 0.87 for holes, against 0.92. Without silica, both were about twice as far off as predicting no change. Against internal photoemission, the conduction edges of insulators other than silica lay 0.5 eV too low on silicon, on average, and 0.5 eV too high on germanium. Barriers for holes were 0.7 eV too high on average, and Al₂O₃'s and HfO₂'s on silicon 0.9 to 2.3 eV too high. Nine of the alloy channels weren't compared, SiGe among them. The channel's gap, which the barrier for electrons subtracts, is unchecked, as are the density, the permittivity and the bonds.", "properties": {}}, "caveats": ["The potential feels no long-range field, and it sets where the ions near the interface end up, and so the interface's dipole. Melting eight pairs again in r²SCAN moved their mean barriers by up to 0.7 eV, and the standard errors leave that out.", "A stack has a gap if r²SCAN gives it over 0.3 eV at its one k-point. The others are averaged in, and the mean is unsound if they are the majority.", "By our own rule, a cell is partly crystallised if its cations' strongest Bragg peak is over half a perfect crystal's. Glassy ones have 0.15 to 0.4 of it, and some lie between.", "The hybrid's gaps of these glasses can miss those of real films by about 2 eV either way. Silica's is 9.9 eV against a measured 8.9 (Afanas'ev and Stesmans, 2000)."], "this_stack": {"electron_barrier_ev": -0.791, "hole_barrier_ev": 2.828, "r2scan_gap_at_one_k_point_ev": 1.189}, "mean_of_all_stacks": {"electron_barrier_ev": -0.644, "hole_barrier_ev": 2.68, "percent_with_a_gap": 90.0}, "partly_crystallised": false, "strongest_bragg_peak_of_the_cations": 0.237, "mean_atom_of_the_channel_faces": {"bonds_to_insulator_anions": 2.125, "bonds_to_insulator_cations": 0.0, "bonds_along_the_face": 0.0, "share_with_under_four_bonds": 0.0}, "largest_force_left_ev_angstrom": 0.089, "quench_ps": 13.8, "structure_from_learned_potential": {"lattice_angstrom": [[10.9, 0.0, 0.0], [0.0, 10.9, 0.0], [0.0, 0.0, 30.504]], "sites_fractional": [["Ga", 0.9885, 0.005, 0.4505], ["Ga", 0.2689, 0.2763, 0.4539], ["Ga", 0.9899, 0.4924, 0.447], ["Ga", 0.2871, 0.7865, 0.4491], ["Ga", 0.5175, 0.0149, 0.4402], ["Ga", 0.7458, 0.273, 0.4525], ["Ga", 0.4918, 0.4836, 0.4469], ["Ga", 0.7863, 0.7818, 0.4507], ["P", 0.1293, 0.376, 0.4051], ["P", 0.3744, 0.1372, 0.403], ["P", 0.1246, 0.8777, 0.4064], ["P", 0.3757, 0.6272, 0.4053], ["P", 0.6254, 0.3782, 0.3997], ["P", 0.8717, 0.1381, 0.4063], ["P", 0.6365, 0.8731, 0.4028], ["P", 0.8842, 0.6359, 0.4025], ["Ga", 0.0022, 0.251, 0.3593], ["Ga", 0.2498, 0.0038, 0.3602], ["Ga", 0.0085, 0.7549, 0.3578], ["Ga", 0.2506, 0.5041, 0.3589], ["Ga", 0.5004, 0.253, 0.3568], ["Ga", 0.7551, 0.0057, 0.3589], ["Ga", 0.5039, 0.7491, 0.3589], ["Ga", 0.7544, 0.5071, 0.3584], ["P", 0.125, 0.125, 0.3127], ["P", 0.375, 0.375, 0.3127], ["P", 0.125, 0.625, 0.3127], ["P", 0.375, 0.875, 0.3127], ["P", 0.625, 0.125, 0.3127], ["P", 0.875, 0.375, 0.3127], ["P", 0.625, 0.625, 0.3127], ["P", 0.875, 0.875, 0.3127], ["Ga", 0.0, 0.0, 0.268], ["Ga", 0.25, 0.25, 0.268], ["Ga", 0.0, 0.5, 0.268], ["Ga", 0.25, 0.75, 0.268], ["Ga", 0.5, 0.0, 0.268], ["Ga", 0.75, 0.25, 0.268], ["Ga", 0.5, 0.5, 0.268], ["Ga", 0.75, 0.75, 0.268], ["P", 0.125, 0.375, 0.2233], ["P", 0.375, 0.125, 0.2233], ["P", 0.125, 0.875, 0.2233], ["P", 0.375, 0.625, 0.2233], ["P", 0.625, 0.375, 0.2233], ["P", 0.875, 0.125, 0.2233], ["P", 0.625, 0.875, 0.2233], ["P", 0.875, 0.625, 0.2233], ["Ga", 0.0, 0.25, 0.1787], ["Ga", 0.25, 0.0, 0.1787], ["Ga", 0.0, 0.75, 0.1787], ["Ga", 0.25, 0.5, 0.1787], ["Ga", 0.5, 0.25, 0.1787], ["Ga", 0.75, 0.0, 0.1787], ["Ga", 0.5, 0.75, 0.1787], ["Ga", 0.75, 0.5, 0.1787], ["P", 0.125, 0.125, 0.134], ["P", 0.375, 0.375, 0.134], ["P", 0.125, 0.625, 0.134], ["P", 0.375, 0.875, 0.134], ["P", 0.625, 0.125, 0.134], ["P", 0.875, 0.375, 0.134], ["P", 0.625, 0.625, 0.134], ["P", 0.875, 0.875, 0.134], ["Ga", 0.002, 0.0043, 0.0887], ["Ga", 0.2491, 0.2458, 0.0875], ["Ga", 0.0083, 0.4905, 0.0884], ["Ga", 0.2552, 0.7436, 0.0895], ["Ga", 0.5013, 0.9975, 0.0887], ["Ga", 0.748, 0.2539, 0.0862], ["Ga", 0.5038, 0.5001, 0.0859], ["Ga", 0.7481, 0.7463, 0.0891], ["P", 0.123, 0.3605, 0.0396], ["P", 0.3814, 0.1249, 0.0434], ["P", 0.1406, 0.8795, 0.0474], ["P", 0.3715, 0.6212, 0.0403], ["P", 0.631, 0.3847, 0.0379], ["P", 0.8732, 0.123, 0.0437], ["P", 0.6155, 0.8628, 0.0439], ["P", 0.8813, 0.6202, 0.0479], ["Ga", 0.9667, 0.2591, 0.9927], ["Ga", 0.2724, 0.988, 0.9987], ["Ga", 0.9952, 0.7685, 0.0119], ["Ga", 0.2657, 0.4733, 0.9963], ["Ga", 0.5048, 0.2469, 0.9954], ["Ga", 0.7463, 0.9871, 0.0028], ["Ga", 0.481, 0.7578, 0.9927], ["Ga", 0.7831, 0.5033, 0.9932], ["O", 0.0622, 0.7367, 0.7215], ["O", 0.2403, 0.733, 0.8885], ["Sn", 0.0999, 0.6234, 0.909], ["O", 0.4031, 0.7971, 0.5881], ["Sn", 0.65, 0.2112, 0.6329], ["Sn", 0.9356, 0.8204, 0.8316], ["O", 0.9781, 0.4865, 0.6683], ["O", 0.9415, 0.6829, 0.8781], ["O", 0.196, 0.7445, 0.6322], ["O", 0.401, 0.5913, 0.6462], ["Sn", 0.3772, 0.4685, 0.6032], ["Zr", 0.333, 0.5969, 0.8341], ["O", 0.8542, 0.923, 0.4775], ["Sn", 0.3699, 0.3129, 0.9045], ["Zr", 0.8401, 0.4972, 0.8191], ["O", 0.5197, 0.9416, 0.6904], ["Sn", 0.6051, 0.7145, 0.818], ["O", 0.5262, 0.9743, 0.8732], ["O", 0.6494, 0.1307, 0.9826], ["Sn", 0.8265, 0.5039, 0.6329], ["O", 0.8771, 0.8738, 0.9884], ["O", 0.3923, 0.92, 0.4641], ["Zr", 0.9194, 0.2058, 0.5885], ["O", 0.2657, 0.0047, 0.8671], ["Zr", 0.5934, 0.5442, 0.7251], ["O", 0.8629, 0.144, 0.5321], ["O", 0.0449, 0.739, 0.5575], ["O", 0.6166, 0.1168, 0.4777], ["O", 0.0875, 0.9131, 0.8063], ["Sn", 0.2234, 0.7438, 0.5661], ["Sn", 0.1963, 0.1024, 0.5355], ["O", 0.6665, 0.3785, 0.9157], ["O", 0.2186, 0.3735, 0.6102], ["O", 0.5034, 0.6899, 0.9379], ["O", 0.7453, 0.8241, 0.8558], ["O", 0.4508, 0.7441, 0.8535], ["O", 0.7725, 0.5695, 0.574], ["Zr", 0.105, 0.3477, 0.8394], ["Sn", 0.4182, 0.9013, 0.5312], ["O", 0.8605, 0.9751, 0.8032], ["O", 0.6882, 0.5025, 0.6722], ["O", 0.4291, 0.4847, 0.8835], ["Sn", 0.0323, 0.7719, 0.6587], ["O", 0.6353, 0.1201, 0.7852], ["Sn", 0.3327, 0.112, 0.8143], ["O", 0.9428, 0.4213, 0.8729], ["O", 0.8099, 0.904, 0.5695], ["O", 0.7202, 0.2001, 0.6993], ["O", 0.9972, 0.175, 0.8485], ["O", 0.5948, 0.8943, 0.5198], ["O", 0.1949, 0.2623, 0.8914], ["O", 0.7446, 0.6196, 0.9484], ["O", 0.0739, 0.5335, 0.4962], ["O", 0.3086, 0.7461, 0.5072], ["O", 0.85, 0.4142, 0.4694], ["Zr", 0.4142, 0.0851, 0.7017], ["Zr", 0.8424, 0.7965, 0.9276], ["Sn", 0.5165, 0.2401, 0.5252], ["O", 0.3875, 0.3736, 0.9694], ["O", 0.8699, 0.3792, 0.9668], ["O", 0.0048, 0.9519, 0.6496], ["Zr", 0.8689, 0.0763, 0.6913], ["O", 0.2963, 0.9914, 0.6617], ["Sn", 0.7359, 0.2578, 0.766], ["O", 0.6862, 0.5794, 0.8537], ["O", 0.5552, 0.7119, 0.6929], ["O", 0.0801, 0.0177, 0.7269], ["O", 0.4164, 0.3476, 0.4768], ["O", 0.7304, 0.1219, 0.8817], ["O", 0.7815, 0.318, 0.8293], ["Sn", 0.0169, 0.0863, 0.7888], ["O", 0.6981, 0.6837, 0.7611], ["O", 0.385, 0.1061, 0.529], ["Zr", 0.3675, 0.8637, 0.8953], ["O", 0.2382, 0.933, 0.5534], ["O", 0.9414, 0.66, 0.7942], ["O", 0.8887, 0.6939, 0.6308], ["O", 0.7776, 0.3308, 0.6111], ["O", 0.6707, 0.3269, 0.5065], ["Sn", 0.7267, 0.0188, 0.5284], ["O", 0.9608, 0.1848, 0.9362], ["Zr", 0.8684, 0.7422, 0.5612], ["O", 0.9654, 0.9228, 0.8919], ["Zr", 0.824, 0.2911, 0.8975], ["O", 0.007, 0.7152, 0.9549], ["O", 0.7287, 0.4407, 0.7622], ["O", 0.3051, 0.7812, 0.7125], ["Zr", 0.0824, 0.075, 0.9025], ["O", 0.1813, 0.4634, 0.7145], ["O", 0.5776, 0.5632, 0.4891], ["Sn", 0.1924, 0.8598, 0.7538], ["O", 0.1725, 0.2008, 0.7946], ["O", 0.7996, 0.917, 0.7063], ["O", 0.0034, 0.2104, 0.6605], ["O", 0.2119, 0.6939, 0.7913], ["O", 0.4568, 0.1757, 0.9384], ["O", 0.2644, 0.5556, 0.5602], ["Zr", 0.0926, 0.5787, 0.7624], ["O", 0.4041, 0.1994, 0.7571], ["Sn", 0.6868, 0.0003, 0.8307], ["Zr", 0.6454, 0.844, 0.726], ["O", 0.1047, 0.1348, 0.5912], ["O", 0.3274, 0.9825, 0.767], ["O", 0.9855, 0.3809, 0.5779], ["O", 0.4603, 0.4257, 0.7184], ["O", 0.4791, 0.595, 0.79], ["O", 0.592, 0.8837, 0.7891], ["O", 0.3836, 0.8869, 0.965], ["O", 0.6992, 0.9202, 0.9436], ["O", 0.9997, 0.4307, 0.7877], ["Sn", 0.1121, 0.3659, 0.6641], ["O", 0.1753, 0.5092, 0.9493], ["O", 0.2046, 0.2846, 0.5143], ["O", 0.8026, 0.1004, 0.6286], ["O", 0.8021, 0.6826, 0.5], ["O", 0.254, 0.4402, 0.7959], ["O", 0.1124, 0.0825, 0.4795], ["Sn", 0.1402, 0.0771, 0.6593], ["O", 0.9019, 0.1815, 0.7504], ["O", 0.1631, 0.5205, 0.8592], ["O", 0.1722, 0.0369, 0.9551], ["O", 0.4985, 0.3624, 0.5766], ["O", 0.6172, 0.1371, 0.5698], ["O", 0.4229, 0.2348, 0.8481], ["Sn", 0.5959, 0.5473, 0.9118], ["Zr", 0.3965, 0.7755, 0.6591], ["Sn", 0.5999, 0.0667, 0.9239], ["O", 0.487, 0.1952, 0.6576], ["Sn", 0.1317, 0.4324, 0.5448], ["O", 0.2343, 0.2322, 0.6898], ["Zr", 0.7298, 0.5064, 0.513], ["Sn", 0.3129, 0.3515, 0.7421]]}, "structure_after_r2scan": {"lattice_angstrom": [[10.9, 0.0, 0.0], [0.0, 10.9, 0.0], [0.0, 0.0, 30.504]], "sites_fractional": [["Ga", 0.9849, 0.0039, 0.4504], ["Ga", 0.264, 0.2746, 0.4536], ["Ga", 0.9859, 0.4928, 0.4468], ["Ga", 0.2838, 0.7832, 0.4492], ["Ga", 0.5116, 0.013, 0.4398], ["Ga", 0.7444, 0.2739, 0.452], ["Ga", 0.4873, 0.4813, 0.4471], ["Ga", 0.7838, 0.7807, 0.4503], ["P", 0.126, 0.3762, 0.4052], ["P", 0.3704, 0.1369, 0.403], ["P", 0.1219, 0.8764, 0.407], ["P", 0.3731, 0.6257, 0.4055], ["P", 0.6226, 0.3779, 0.3999], ["P", 0.8689, 0.1375, 0.4066], ["P", 0.6332, 0.8721, 0.4032], ["P", 0.8818, 0.6362, 0.4025], ["Ga", 0.0006, 0.2497, 0.359], ["Ga", 0.2477, 0.0017, 0.3599], ["Ga", 0.007, 0.754, 0.3574], ["Ga", 0.249, 0.5026, 0.3585], ["Ga", 0.4989, 0.2519, 0.3566], ["Ga", 0.7533, 0.0041, 0.3587], ["Ga", 0.502, 0.7478, 0.3587], ["Ga", 0.7529, 0.5059, 0.3582], ["P", 0.125, 0.125, 0.3127], ["P", 0.375, 0.375, 0.3127], ["P", 0.125, 0.625, 0.3127], ["P", 0.375, 0.875, 0.3127], ["P", 0.625, 0.125, 0.3127], ["P", 0.875, 0.375, 0.3127], ["P", 0.625, 0.625, 0.3127], ["P", 0.875, 0.875, 0.3127], ["Ga", 0.0, 0.0, 0.268], ["Ga", 0.25, 0.25, 0.268], ["Ga", 0.0, 0.5, 0.268], ["Ga", 0.25, 0.75, 0.268], ["Ga", 0.5, 0.0, 0.268], ["Ga", 0.75, 0.25, 0.268], ["Ga", 0.5, 0.5, 0.268], ["Ga", 0.75, 0.75, 0.268], ["P", 0.125, 0.375, 0.2233], ["P", 0.375, 0.125, 0.2233], ["P", 0.125, 0.875, 0.2233], ["P", 0.375, 0.625, 0.2233], ["P", 0.625, 0.375, 0.2233], ["P", 0.875, 0.125, 0.2233], ["P", 0.625, 0.875, 0.2233], ["P", 0.875, 0.625, 0.2233], ["Ga", 0.0, 0.25, 0.1787], ["Ga", 0.25, 0.0, 0.1787], ["Ga", 0.0, 0.75, 0.1787], ["Ga", 0.25, 0.5, 0.1787], ["Ga", 0.5, 0.25, 0.1787], ["Ga", 0.75, 0.0, 0.1787], ["Ga", 0.5, 0.75, 0.1787], ["Ga", 0.75, 0.5, 0.1787], ["P", 0.125, 0.125, 0.134], ["P", 0.375, 0.375, 0.134], ["P", 0.125, 0.625, 0.134], ["P", 0.375, 0.875, 0.134], ["P", 0.625, 0.125, 0.134], ["P", 0.875, 0.375, 0.134], ["P", 0.625, 0.625, 0.134], ["P", 0.875, 0.875, 0.134], ["Ga", 0.0021, 0.0039, 0.0889], ["Ga", 0.2484, 0.2463, 0.0874], ["Ga", 0.0075, 0.4911, 0.0886], ["Ga", 0.2545, 0.7443, 0.0896], ["Ga", 0.5002, 0.9978, 0.0887], ["Ga", 0.7478, 0.2539, 0.0865], ["Ga", 0.5028, 0.5003, 0.0861], ["Ga", 0.7473, 0.7467, 0.0892], ["P", 0.1208, 0.3606, 0.039], ["P", 0.38, 0.1246, 0.0426], ["P", 0.1403, 0.8801, 0.0467], ["P", 0.37, 0.6209, 0.04], ["P", 0.6298, 0.3846, 0.0375], ["P", 0.8726, 0.1222, 0.0435], ["P", 0.6137, 0.8623, 0.0435], ["P", 0.8795, 0.6196, 0.0475], ["Ga", 0.9639, 0.2589, 0.9926], ["Ga", 0.272, 0.9868, 0.9976], ["Ga", 0.9932, 0.7687, 0.0121], ["Ga", 0.2642, 0.4729, 0.9963], ["Ga", 0.5037, 0.2462, 0.9952], ["Ga", 0.7448, 0.9869, 0.0029], ["Ga", 0.4797, 0.7567, 0.9924], ["Ga", 0.7811, 0.5021, 0.993], ["O", 0.056, 0.734, 0.7205], ["O", 0.2358, 0.733, 0.8872], ["Sn", 0.0966, 0.6242, 0.9092], ["O", 0.394, 0.8028, 0.5889], ["Sn", 0.6445, 0.2061, 0.6326], ["Sn", 0.9292, 0.819, 0.8321], ["O", 0.9699, 0.4811, 0.6675], ["O", 0.9376, 0.6827, 0.8782], ["O", 0.1889, 0.7415, 0.6317], ["O", 0.3973, 0.5904, 0.6449], ["Sn", 0.369, 0.4655, 0.6032], ["Zr", 0.3274, 0.5965, 0.8348], ["O", 0.8496, 0.9223, 0.4778], ["Sn", 0.3662, 0.3121, 0.9047], ["Zr", 0.8333, 0.4941, 0.8185], ["O", 0.5134, 0.9429, 0.6911], ["Sn", 0.5986, 0.7129, 0.8181], ["O", 0.5213, 0.9739, 0.8732], ["O", 0.6478, 0.131, 0.982], ["Sn", 0.8192, 0.5008, 0.6321], ["O", 0.8744, 0.8724, 0.9879], ["O", 0.3866, 0.9183, 0.4643], ["Zr", 0.9135, 0.2023, 0.5886], ["O", 0.2602, 0.0046, 0.8655], ["Zr", 0.5857, 0.5432, 0.7248], ["O", 0.8569, 0.1402, 0.5329], ["O", 0.0374, 0.739, 0.5581], ["O", 0.6091, 0.1115, 0.4786], ["O", 0.0803, 0.9104, 0.8055], ["Sn", 0.2162, 0.7434, 0.5653], ["Sn", 0.1906, 0.1026, 0.5352], ["O", 0.6613, 0.3751, 0.9153], ["O", 0.2099, 0.3729, 0.6114], ["O", 0.4996, 0.6829, 0.9383], ["O", 0.7395, 0.8212, 0.8554], ["O", 0.445, 0.7438, 0.8535], ["O", 0.766, 0.5668, 0.5737], ["Zr", 0.0993, 0.3476, 0.8394], ["Sn", 0.4109, 0.9008, 0.5308], ["O", 0.8544, 0.9735, 0.8034], ["O", 0.6836, 0.5031, 0.6725], ["O", 0.4252, 0.4825, 0.8824], ["Sn", 0.0255, 0.7686, 0.6578], ["O", 0.6281, 0.1172, 0.7859], ["Sn", 0.3269, 0.1123, 0.8139], ["O", 0.9351, 0.4188, 0.872], ["O", 0.8013, 0.9017, 0.5699], ["O", 0.7135, 0.195, 0.6995], ["O", 0.9925, 0.1743, 0.8479], ["O", 0.5877, 0.8901, 0.5215], ["O", 0.1909, 0.264, 0.8908], ["O", 0.7428, 0.6173, 0.9473], ["O", 0.0661, 0.534, 0.4971], ["O", 0.3065, 0.7415, 0.5076], ["O", 0.8459, 0.4141, 0.4691], ["Zr", 0.4062, 0.0853, 0.7014], ["Zr", 0.8367, 0.7928, 0.9283], ["Sn", 0.5116, 0.2379, 0.5245], ["O", 0.3867, 0.3739, 0.9689], ["O", 0.8663, 0.3772, 0.966], ["O", 0.9997, 0.9483, 0.6492], ["Zr", 0.8638, 0.0722, 0.6918], ["O", 0.29, 0.9903, 0.6611], ["Sn", 0.7273, 0.255, 0.766], ["O", 0.6805, 0.5767, 0.8531], ["O", 0.5484, 0.7117, 0.6928], ["O", 0.0722, 0.0164, 0.7265], ["O", 0.4122, 0.3436, 0.4766], ["O", 0.7252, 0.1194, 0.8818], ["O", 0.7763, 0.3149, 0.8287], ["Sn", 0.0105, 0.0845, 0.7888], ["O", 0.6898, 0.6816, 0.7609], ["O", 0.3793, 0.1047, 0.5303], ["Zr", 0.3618, 0.8655, 0.8948], ["O", 0.2276, 0.9307, 0.5504], ["O", 0.9348, 0.6593, 0.7943], ["O", 0.882, 0.6905, 0.6307], ["O", 0.7708, 0.3273, 0.6118], ["O", 0.6666, 0.3245, 0.5063], ["Sn", 0.7204, 0.0151, 0.5276], ["O", 0.9571, 0.1836, 0.9357], ["Zr", 0.8605, 0.7403, 0.5609], ["O", 0.961, 0.9221, 0.891], ["Zr", 0.8189, 0.2879, 0.898], ["O", 0.004, 0.7154, 0.9548], ["O", 0.719, 0.438, 0.7624], ["O", 0.2994, 0.782, 0.7122], ["Zr", 0.0771, 0.0735, 0.9023], ["O", 0.173, 0.4607, 0.7147], ["O", 0.5698, 0.5608, 0.4904], ["Sn", 0.1856, 0.8581, 0.7535], ["O", 0.1666, 0.2005, 0.794], ["O", 0.7944, 0.9133, 0.7064], ["O", 0.9969, 0.2069, 0.6609], ["O", 0.2077, 0.6931, 0.7905], ["O", 0.4529, 0.1738, 0.9376], ["O", 0.2556, 0.554, 0.561], ["Zr", 0.0859, 0.5782, 0.7627], ["O", 0.3994, 0.1999, 0.7568], ["Sn", 0.681, 0.9976, 0.8312], ["Zr", 0.6385, 0.8432, 0.7259], ["O", 0.0996, 0.1314, 0.5915], ["O", 0.3187, 0.9834, 0.7663], ["O", 0.9781, 0.3777, 0.5781], ["O", 0.4502, 0.4269, 0.7171], ["O", 0.4722, 0.5941, 0.7901], ["O", 0.5857, 0.882, 0.7891], ["O", 0.3833, 0.886, 0.9634], ["O", 0.6949, 0.9171, 0.9435], ["O", 0.9931, 0.4297, 0.7871], ["Sn", 0.1043, 0.3622, 0.6649], ["O", 0.1775, 0.5109, 0.9482], ["O", 0.2001, 0.2853, 0.5152], ["O", 0.7972, 0.0966, 0.6293], ["O", 0.798, 0.6804, 0.4999], ["O", 0.247, 0.4396, 0.7958], ["O", 0.1063, 0.0864, 0.4793], ["Sn", 0.1335, 0.0743, 0.6589], ["O", 0.8936, 0.1784, 0.7506], ["O", 0.154, 0.523, 0.8581], ["O", 0.1727, 0.0327, 0.953], ["O", 0.4886, 0.3588, 0.5763], ["O", 0.6113, 0.1347, 0.57], ["O", 0.4158, 0.2364, 0.8473], ["Sn", 0.5925, 0.5439, 0.9118], ["Zr", 0.3903, 0.7739, 0.6586], ["Sn", 0.5956, 0.0635, 0.9245], ["O", 0.4817, 0.1949, 0.6575], ["Sn", 0.1232, 0.4312, 0.5447], ["O", 0.2274, 0.2289, 0.6901], ["Zr", 0.7242, 0.5049, 0.5122], ["Sn", 0.306, 0.3508, 0.7423]]}, "definitions": "The barrier for holes is the channel's valence edge less the insulator's, and that for electrons is the insulator's conduction edge less the channel's. By our own rule, the glass's valence edge passes over one filled level for every 20 anions, which in oxides usually puts it 0.2 to 0.7 eV under the highest, and with nitrogen can put it further. Its conduction edge passes over up to as many empty levels that are spread over fewer than ten atoms.", "run_times": ["r²SCAN and HSE06 on the channel's crystal in our DFT code (8 atoms): 15 s on 16 vCPUs (AMD EPYC).", "melt, quench and vibrations of the glass with PET-MAD, 6 runs (105 atoms): 2,007 to 2,516 s each on 4 vCPUs (AMD EPYC).", "r²SCAN relaxation of the glass in our DFT code, 6 runs (105 atoms): 172 to 466 s each on 16 vCPUs (AMD EPYC, Intel Xeon).", "levels of the glass in our DFT code, once with HSE06 and twice with dielectric-dependent PBE0, 6 runs (105 atoms): 337 to 797 s each on 16 vCPUs (AMD EPYC, Intel Xeon).", "melt and quench of the insulator on the channel with PET-MAD, 10 runs (220 atoms): 513 to 1,322 s each on 16 vCPUs (AMD EPYC, Intel Xeon).", "r²SCAN relaxation of the stack in our DFT code, 10 runs (220 atoms): 139 to 476 s each on 16 vCPUs (Intel Xeon)."]}